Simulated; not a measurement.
{"formula": "BaPd3P2", "space_group": "C2/m", "property": "optical response and colour of a metal", "method": {"name": "r²SCAN", "program": "dft", "known_error": "In our tests on 21 metals, its reflectance near 633 nm missed the measured one by 4 percentage points in the median, but by 19 to 28 in copper, TiN and AuAl₂, and in an earlier test by 38 in VN."}, "notes": ["The spectrum is that of independent particles, without local fields or spin–orbit coupling. The free electrons' damping isn't calculated, but taken as 0.1 eV. The transitions between bands are smeared by 0.1 eV, and their lifetimes, which would smooth peaks and dips, are left out.", "A reflectance is a flat surface's at normal incidence, and the colour is that of its mirror reflection in daylight. They and ε are means over polarisations. The film is free-standing and has that mean ε, and the sunlight is AM1.5G. The sphere is far smaller than the wavelength, and a value for a range is a mean over photon energy.", "The lowest plasmon is taken as the first energy at which ε₁ rises through zero with an ε₂ under 2, or under 5 if that zero is sharp. The strongest peak of energy loss can lie far higher. Over 8 eV ε₁ often grazes zero, so the plasmon can be many eV wide, and another zero could have counted. Its energy hasn't been tested against measurement."], "values": {"unscreened_plasma_energy_of_free_electrons_eV": 3.3, "least_unscreened_plasma_energy_over_polarisations_eV": 2.07, "polarisation_of_plasmon_and_onset": "in the direction in which the crystal conducts best", "lowest_plasmon_eV": 12.58, "interband_onset_eV": null, "reflectance_percent": {"450 nm": 35, "550 nm": 47, "633 nm": 54, "650 nm": 54}, "permittivity_at_633_nm": {"ε1": -4.4, "ε2": 11}, "interband_ε2": {"0.5 eV": 67, "0.75 eV": 43, "1 eV": 30, "1.25 eV": 21, "1.5 eV": 15, "2 eV": 9.8, "3 eV": 7.5, "5 eV": 5.5}, "plasmonic_quality_−ε1/ε2_at_633_nm": 0.42, "colour_CIELAB": {"L*": 75, "a*": 1, "b*": 13, "C*": 13}, "sunlight_absorbed_by_an_opaque_piece_percent": 44, "daylight_through_a_10_nm_film_percent": 45, "width_of_hyperbolic_range_eV": 0.0, "absorption_of_a_small_sphere_in_water_um2_per_um3": {"400 to 700 nm": 26, "700 to 1350 nm": 7.0}, "mean_interband_ε2_from_800_to_2500_nm": 32}, "structure": {"cell": {"a": 14.989, "b": 4.144, "c": 8.305, "beta": 114.35}, "sites": [["Ba", "4i", 0.1382, 0, 0.0544], ["Pd", "4i", 0.0603, 0, 0.399], ["Pd", "4i", 0.3077, 0, 0.5822], ["Pd", "4i", 0.3987, 0, 0.338], ["P", "4i", 0.1879, 0, 0.6953], ["P", "4i", 0.4745, 0, 0.7605]], "relaxed_in": "r²SCAN", "starting_structure": "a calculated one from the Alexandria database"}, "ground_state": {"method": "r²SCAN", "program": "dft", "energy_above_hull_meV_per_atom": 45, "magnetic_order": "none"}, "notes_on_the_results": {"notes": ["The free electrons' plasma energy is 3.30 eV (4.3 along b, 3.1 at 5° from a and 2.1 nearly perpendicular to the ab plane). The plasmon is given for light polarised in the direction in which the crystal conducts best. That polarisation's ε₁ first rises through zero at 2.84 eV, but with an ε₂ of 6.0 that is too damped to count as a plasmon. The lowest zero that is sharp, or has little loss, is the plasmon at 12.58 eV.", "For light polarised in the direction in which the crystal conducts best, the ε₂ of the transitions between bands is already over 1 at 0.3 eV, the lowest energy that is looked at, so no onset is given. A clear window, in which it stays under 1 just above the plasmon, is looked for only where the plasmon lies under 5 eV.", "At 633 nm, by axis, ε is −8.9 + 11i at 7° from a, −7.5 + 12i along b and 3.2 + 9.3i nearly perpendicular to the ab plane. Depending on the polarisation, the reflectance runs from 36 to 64%, a contrast of 28 points.", "The absorption of a small sphere of it in water has no strong, clear peak between 0.5 and 5 eV, but rises to 55 μm² per μm³ by 5 eV. The sphere's plasmon needs ε₁ near −3.5 and a small ε₂.", "From 1.37 eV to 2.87 eV, ε₁ is negative for one polarisation and positive for another, and that is the widest of several such stretches. But to count as hyperbolic it has to be larger in size than ε₂ in both, and no such range is 0.05 eV wide. Within that stretch it comes nearest at 2.35 eV, where ε is −4.5 + 7.7i at 3° from a and 4.1 + 7.0i nearly perpendicular to the ab plane."]}, "run_times": {"this_property": ["r²SCAN single point with independent-particle optics (12 atoms, 288 k-points, 184 bands, k·p interpolation between the k-points): 1.8 min on 16 vCPUs (Intel Xeon)."]}}